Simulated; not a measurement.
{"formula": "La2MgCo2", "space_group": "P4/mbm", "property": "relaxed structure and formation energy", "method": {"name": "r²SCAN", "program": "dft", "known_error": "On magnetic metals in our tests, it missed measured formation enthalpies by 0.08 eV per atom and volumes by 2% on average. Its competing phases and elements may have used any of our builds. Put on one zero, their energies agreed within 0.13 meV per atom in nine of ten, but about one magnetic run in fifty ended in another state."}, "notes": ["A learned potential took the relaxation's first steps, and DFT finished it. No distortion of lower symmetry was looked for, except any that an order of spins or orbitals brings, so the crystal may be unstable against one.", "The hull is built from a list of measured and predicted phases of these elements, in the same method. Most of those were relaxed by a learned potential and then loosely by DFT, which in a few left the potential's cell as it was.", "In our tests the cohesive energies of 22 transition metals missed by 0.4 eV per atom on average, and a compound carries its elements' errors in proportion.", "The states at the Fermi level are averaged over about 0.1 eV.", "The formation energy is relative to double hcp La, hcp Mg and ferromagnetic fcc Co (lower in r²SCAN than its usual form).", "r²SCAN puts the magnetic metals Cr, Fe and Co too low in energy beside many of their compounds, so one that has been made can seem unstable, most of all where that element is among its competing phases. In our tests, the formation energies of CoSb, Co₂P, Zr₂Co, HfCo₂, FeGe, FeSi and Cr₃Si lay about 0.1 to 0.2 eV per atom above measured ones, but those of Pt's alloys with Cr or Fe (CrPt₃, FePt, FePt₃ and Fe₃Pt) lay about as far below.", "r²SCAN can give a metal moments that are too large, or that the real one lacks, and can choose the wrong order."], "structure": {"cell": {"a": 7.827, "c": 3.915}, "sites": [["La", "4g", 0.1815, 0.6815, 0], ["Mg", "2b", 0, 0, 0.5], ["Co", "4h", 0.3974, 0.8974, 0.5]], "relaxed_in": "r²SCAN", "before_relaxation": {"source": "a calculated one from the Alexandria database", "space_group": "P4/mbm", "cell": {"a": 7.428, "c": 4.073}, "sites": [["La", "4g", 0.18, 0.68, 0], ["Mg", "2b", 0, 0, 0.5], ["Co", "4h", 0.3914, 0.8914, 0.5]]}}, "values": {"formation_energy_eV_per_atom": 0.041, "energy_above_hull_meV_per_atom": 129, "cohesive_energy_eV_per_atom": 3.76, "band_gap_eV": 0.0, "states_at_fermi_level_per_eV_per_atom": 0.59, "unenhanced_sommerfeld_coefficient_mJ_per_K2_per_mol_of_atoms": 1.39, "density_g_per_cm3": 5.82, "volume_Å3_per_atom": 23.98, "magnetic_order": "antiferromagnetic", "kind_of_order_is_decided_in_this_method": true, "net_moment_μB_per_formula_unit": 0.0, "dimensions_of_bonding": 3, "is_polar": false, "nearest_neighbours_Å": {"Co–Co": 2.27, "La–Co": 3.03, "Mg–Co": 3.21}, "neighbours": {"La": "6 Co (4 at 3.03 and 2 at 3.09 Å), 4 Mg at 3.47 Å and 7 La (2 at 3.91, 1 at 4.02 and 4 at 4.06 Å)", "Mg": "4 Co at 3.21 Å and 8 La at 3.47 Å", "Co": "1 Co at 2.27 Å, 6 La (4 at 3.03 and 2 at 3.09 Å) and 2 Mg at 3.21 Å"}, "shortest_distances_of_other_pairs_Å": {"Mg–Mg": 3.91}, "lowest_mixture_of_other_formulas": [{"formula": "LaCo", "space_group": "P6_3/mmc", "share_of_atoms": 0.6, "formation_energy_eV_per_atom": -0.07, "structure_is_from": "our own calculations"}, {"formula": "LaMg3", "space_group": "Fm-3m", "share_of_atoms": 0.267, "formation_energy_eV_per_atom": -0.152, "structure_is_from": "the Materials Project"}, {"formula": "LaCo3", "space_group": "R-3m", "share_of_atoms": 0.133, "formation_energy_eV_per_atom": -0.036, "structure_is_from": "Alexandria"}], "energy_above_that_mixture_meV_per_atom": 129}, "notes_on_the_results": {"notes": ["Another structure of this formula, one from Alexandria in space group Cmmm, lies 73 meV per atom below the crystal. That structure has a formation energy of −0.032 eV per atom and 24.6 Å³ per atom, and is listed with 5 atoms in its primitive cell. On its own mesh of k-points, that structure's gap is zero in r²SCAN."]}, "run_times": {"relaxation_and_ground_state": ["The learned potential PET-OMat, first guess at the structure, which DFT may not use (10 atoms): 9 s on 4 vCPUs (Intel Xeon).", "r²SCAN single point, 7 runs (10 atoms): from 17 s (160 k-points, light settings) to 2.0 min (160 k-points, spin-polarised, light settings) on 4 vCPUs (Intel Xeon), summing to 6.7 min.", "r²SCAN single point, 9 runs (spin-polarised): from 15 s to 36 s (both of those: 20 atoms, 96 k-points, light settings) on 16 vCPUs (Intel Xeon), summing to 3.6 min.", "r²SCAN relaxation, 4 runs (spin-polarised): from 26 s (10 atoms, 160 k-points, 4 steps) to 45 s (20 atoms, 5×5×5 k-mesh, 6 steps) on 16 vCPUs (Intel Xeon), summing to 2.3 min.", "r²SCAN single point with band energies (10 atoms, 400 k-points, bands at 186 k-points, spin-polarised): 43 s on 16 vCPUs (Intel Xeon).", "Together these used 2.2 vCPU-hours."]}}